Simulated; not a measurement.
{"formula": "SrGa2O(BO3)2", "space_group": "R32", "property": "relaxed structure and formation energy", "method": {"name": "r²SCAN", "program": "dft", "known_error": "On oxides and halides in our tests, it missed measured formation enthalpies by 0.07 eV per atom and volumes by 1% on average. Its competing phases and elements may have used any of our builds. Put on one zero, their energies agreed within 0.13 meV per atom in nine of ten, but about one magnetic run in fifty ended in another state."}, "notes": ["A learned potential took the relaxation's first steps, and DFT finished it. No distortion of lower symmetry was looked for, except any that an order of spins or orbitals brings, so the crystal may be unstable against one.", "The hull is built from a list of measured and predicted phases of these elements, in the same method. Most of those were relaxed by a learned potential and then loosely by DFT, which in a few left the potential's cell as it was.", "A label such as O1 counts that element's sites, in the structure's order.", "The gap in r²SCAN is typically 20 to 30% too narrow, by our tests."], "structure": {"cell": {"a": 4.938, "c": 24.954}, "sites": [["Sr", "3a", 0, 0, 0], ["Ga", "6c", 0, 0, 0.4301], ["B", "6c", 0, 0, 0.2659], ["O", "3b", 0, 0, 0.5], ["O", "18f", 0.0384, 0.7434, 0.2685]], "relaxed_in": "r²SCAN", "before_relaxation": {"source": "a calculated one from the Alexandria database", "space_group": "R32", "cell": {"a": 4.986, "c": 25.204}, "sites": [["Sr", "3a", 0, 0, 0], ["Ga", "6c", 0, 0, 0.4303], ["B", "6c", 0, 0, 0.2656], ["O", "3b", 0, 0, 0.5], ["O", "18f", 0.0365, 0.7428, 0.2682]]}}, "values": {"formation_energy_eV_per_atom": -2.529, "energy_above_hull_meV_per_atom": 46, "cohesive_energy_eV_per_atom": 5.84, "band_gap_eV": 4.53, "gap_is_direct": false, "least_direct_gap_eV": 4.56, "density_g_per_cm3": 3.41, "volume_Å3_per_atom": 14.64, "magnetic_order": "none", "dimensions_of_bonding": 3, "is_polar": false, "nearest_neighbours_Å": {"B–O": 1.37, "Ga–O": 1.74, "Sr–O": 2.52}, "neighbours": {"Sr": "6 O at 2.52 Å [SrO₆ trigonal prism]", "Ga": "4 O (1 at 1.74 and 3 at 1.86 Å) [GaO₄ tetrahedron, angles 103 to 115°]", "B": "3 O at 1.37 Å", "O1": "2 Ga at 1.74 Å (180° apart)", "O2": "1 B at 1.37 Å, 1 Ga at 1.86 Å (B–O–Ga 131°) and 1 Sr at 2.52 Å"}, "shortest_distances_of_other_pairs_Å": {"Ga–Ga": 3.49, "Sr–Ga": 3.74}, "lowest_mixture_of_other_formulas": [{"formula": "SrB2O4", "space_group": "P2_1/c", "share_of_atoms": 0.583, "formation_energy_eV_per_atom": -2.923, "structure_is_by_analogy": true}, {"formula": "Ga2O3", "space_group": "C2/m", "share_of_atoms": 0.417, "formation_energy_eV_per_atom": -2.087, "structure_is_from": "the Materials Project"}], "energy_above_that_mixture_meV_per_atom": 46}, "measured": ["Measured on SrGa2B2O7 (Cmcm): volume 11.67 Å³/atom (diffraction)."], "notes_on_the_results": {"notes": ["Through its 6 O, Sr shares corners with 6 Ga and 6 B. Through its 4 O, Ga shares corners with 3 Sr, 1 Ga (Ga–O–Ga 180°) and 3 B. Through its 3 O, B shares corners with 3 Sr and 3 Ga.", "The formation energy is relative to fcc Sr (ferromagnetic in r²SCAN, unlike the real metal; the moments lower that metal by about 8 meV per Sr atom), α-Ga, α-rhombohedral B and O₂ molecules.", "Another structure of this formula, a measured one (COD 6000027) in space group Cmcm, lies 40 meV per atom below the crystal. That structure has a formation energy of −2.570 eV per atom and 11.6 Å³ per atom, and is listed with 24 atoms in its primitive cell. On its own mesh of k-points, that structure's gap is 4.8 eV in r²SCAN.", "The SrB₂O₄ in the mixture lies 7 meV per atom below a measured form, which is in space group Pbcn (COD 2004652).", "No moments survive from a start with parallel spins.", "The band gap is indirect, from the zone-boundary point k = (0.5, 0, 0.5) to Γ. The least direct gap lies at Γ. Here k is in the reciprocal axes of the conventional cell."]}, "run_times": {"relaxation_and_ground_state": ["The learned potential PET-MAD, first guess at the structure, which DFT may not use (12 atoms): 14 s on 4 vCPUs (AMD EPYC).", "r²SCAN single point, 2 runs (12 atoms): 12 s (64 k-points, spin-polarised) and 12 s (256 k-points) on 4 vCPUs (AMD EPYC).", "r²SCAN relaxation (12 atoms, 64 k-points, 5 steps): 12 s on 4 vCPUs (AMD EPYC).", "r²SCAN single point with band energies, 2 runs (12 atoms, 64 k-points): 10 s (bands at 56 k-points) and 10 s (bands at 21 k-points) on 4 vCPUs (AMD EPYC).", "Together these used 4.7 vCPU-minutes."]}}